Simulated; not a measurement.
{"formula": "Fr3Lu(PO4)2", "space_group": "P-3m1", "property": "point defect", "of": {"defect": "N on O's site", "site": ["O", "6i", 0.1865, 0.8135, 0.6382]}, "method": {"name": "HSE06 supercell at one k-point, with the atoms held where r²SCAN left them after a search in PBEsol, and corrected for its size", "program": "VASP 6.6.1, with our DFT code for the band gap and the permittivities, and pydefect 0.10.1 for the correction", "known_error": "Only two deep acceptors' levels were checked, which were 0.06 and 0.13 eV deeper than measured."}, "notes": ["Charges from +1 to −1 were calculated, in a supercell of 56 atoms whose images lie 10.5 Å apart. There, at one mean-value k-point, away from Γ, VASP relaxed twelve defect structures with PBEsol, and then, with r²SCAN, the best at each charge that the defect held. A relaxation stops, often at its first step in the second functional, once it is predicted to gain under 4 meV more in the first or 8 meV in the second, and that gain is counted. One that runs out of steps may have up to 50 meV left. The size correction (after Kumagai and Oba) uses a static permittivity of 9.5 to 11.4 by axis. Of two sites it is on the one that is lowest at a charge of −1, by 0.44 eV in PBEsol. Its other charges were started only there, and on another site its levels may differ.", "VASP then ran HSE06 on three of the defect's structures and on the perfect cell, with the atoms held. Those are the states that were stable in r²SCAN or might become so, and the hybrid hasn't tested any other charge. The valence-band top is the perfect cell's highest level, moved by r²SCAN's step from its k-point to the true top, and the gap of 6.1 eV is HSE06's by our DFT code. These values leave out spin–orbit coupling, which hardly changes the ground state's gap.", "Each charge's spin was chosen at a k-point that splits degenerate levels, and in PBEsol unless another came close there, so a higher one may be the true one. Only the nearest neighbours are listed, so longer bonds may be left out.", "The remaining notes are on the crystal's structure and ground state.", "Nearly all the compounds of Fr from which the hull is built are copies of like elements' compounds, so a missing competing phase is likelier than usual.", "The gap in r²SCAN is typically 20 to 30% too narrow, by our tests."], "caution": "Some of these results are doubtful; see the notes after them.", "values": {"host_band_gap_eV": 6.08, "stable_charges": [1, 0, -1], "transition_levels": [{"charges": "+1/0", "above_valence_band_eV": 1.42, "below_conduction_band_eV": 4.66}, {"charges": "0/-1", "above_valence_band_eV": 2.72, "below_conduction_band_eV": 3.36}]}, "structure": {"cell": {"a": 5.768, "c": 8.76}, "sites": [["Fr", "1a", 0, 0, 0], ["Fr", "2d", "1/3", "2/3", 0.2264], ["Lu", "1b", 0, 0, 0.5], ["P", "2d", "1/3", "2/3", 0.6967], ["O", "2d", "1/3", "2/3", 0.8714], ["O", "6i", 0.1865, 0.8135, 0.6382]], "relaxed_in": "r²SCAN", "starting_structure": "a guess, made by putting other elements into a known structure and scaling its cell"}, "ground_state": {"method": "r²SCAN", "program": "our DFT code", "energy_above_hull_meV_per_atom": 0, "magnetic_order": "none"}, "notes_on_the_results": {"notes": ["As the Fermi level rises through the gap, the defect's charge goes from +1 to 0, then −1. (+1/0) lies 1.42 eV above the valence-band top and 4.66 eV below the conduction-band bottom. (0/−1) lies 2.72 eV above the valence-band top and 3.36 eV below the conduction-band bottom.", "Counting from the valence-band top, the study from r²SCAN's energies, in the same gap, has (+1/0) at 1.51 eV; (0/−1) at 2.77 eV.", "At a charge of −1, it has 1 P at 1.57 Å and 1 Lu at 2.14 Å, where O had 1 P at 1.55 Å and 1 Lu at 2.22 Å. At a charge of 0, with one unpaired electron and 75% of the atoms' spin on one N, it has 1 P at 1.62 Å and 1 Lu at 2.29 Å, where O had 1 P at 1.55 Å and 1 Lu at 2.22 Å. At a charge of +1, with two unpaired electrons and 74% of the atoms' spin on one N, it has 1 P at 1.69 Å and 1 Lu at 2.43 Å, where O had 1 P at 1.55 Å and 1 Lu at 2.22 Å.", "HSE06 often makes so wide a gap too narrow, by a few tenths of an eV or, in the widest, by over 2 eV, so levels may lie further from one edge or both than is given, and one just inside the true gap may be missed."]}, "run_times": {"this_property": ["Our DFT code, r²SCAN single point (14 atoms, 48 k-points): 12 s on 4 vCPUs (Intel Xeon).", "Our DFT code, HSE06 single point with band energies (14 atoms, 36 k-points, bands at 2 k-points): 2.6 min on 16 vCPUs (Intel Xeon).", "Our DFT code, r²SCAN single point with band energies (14 atoms, 100 k-points, bands at 4 k-points): 16 s on 4 vCPUs (Intel Xeon).", "Our DFT code, r²SCAN DFPT Γ-point phonons, permittivity and Born charges with their ground state (14 atoms, 48 k-points, 4×4×4 k-mesh for the field's response in a reduced basis): 3.2 min on 16 vCPUs (AMD EPYC).", "pydefect, finite-size charge corrections, 13 runs: 2 to 4 s each on 4 vCPUs, summing to 30 s.", "Its runs, timed or not, include those on the perfect crystal, and the semilocal search for the defect's structures."]}}